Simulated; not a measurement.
{"formula": "SrF2", "space_group": "Fm-3m", "property": "an error bar on a formation energy", "method": {"name": "BEEF-vdW's ensemble, starting from the crystal as relaxed in r²SCAN", "program": "VASP 6.6.1", "settings": {"compare": "elements"}, "run_in": "BEEF-vdW", "as_run": ["Energies in BEEF-vdW, by VASP. Each spread is one standard deviation over its ensemble of functionals, with the structures and densities held.", "The crystal was relaxed again in BEEF-vdW, and its volume grew by 6.8%."], "by_quantity": ["formation energy: BEEF-vdW, with its ensemble's spread"], "in_general": "The crystal, its elements and competing phases are relaxed in BEEF-vdW, a trained functional with an ensemble of variants (Wellendorff et al., 2012). Of our 124 nonmagnetic compounds, 65% had a measured enthalpy within one spread. BEEF-vdW's formation enthalpies were 0.18 eV per atom too shallow for insulators, 0.12 for carbides, nitrides and borides, and about right for intermetallics. The spread misses errors that all variants share, as in NiO. VASP gives the energies, their parts, forces and stresses, and ASE makes the ensemble's members from the parts. Our own scripts step the structures to their minima, take differences between phases, and work out the members' spread and shares."}, "notes": ["Energies in BEEF-vdW, by VASP. Each spread is one standard deviation over its ensemble of functionals, with the structures and densities held.", "It wasn't set against any competing phase."], "structure": {"cell": {"a": 5.791}, "sites": [["Sr", "4a", 0, 0, 0], ["F", "8c", 0.25, 0.25, 0.25]], "relaxed_in": "r²SCAN", "starting_structure": "a measured one from the Crystallography Open Database"}, "values": {"formation_energy_in_BEEF-vdW_in_eV_per_atom": -4.107, "spread_of_the_formation_energy_over_BEEF-vdW's_ensemble_in_eV_per_atom": 0.289}, "notes_on_the_results": {"notes": ["The crystal was relaxed again in BEEF-vdW, and its volume grew by 6.8%.", "Formation energy: −4.107 eV per atom, with a spread of 0.289, from fcc Sr (space group Fm-3m) and F₂ molecules."], "on_the_method": {"uncertainty_of_the_calculation": {"formation energy": "0.29 eV per atom"}}}, "run_times": {"this_calculation": ["VASP, BEEF-vdW single point, 2 runs (3 atoms): 22 s (7×7×7 k-mesh) and 23 s (5×5×5 k-mesh, light settings) on 16 vCPUs (AMD EPYC).", "The learned potential PET-OMat, finite-difference Hessian to precondition DFT's relaxation (3 atoms): 9 s on 4 vCPUs (AMD EPYC).", "VASP, BEEF-vdW relaxation (3 atoms, 5×5×5 k-mesh, 4 steps): 69 s on 16 vCPUs (AMD EPYC).", "VASP, BEEF-vdW single point with its error ensemble, 3 runs: from 15 s (3 atoms, 7×7×7 k-mesh) to 3.0 min (2 atoms, 1 k-point) on 16 vCPUs, summing to 3.5 min.", "Together these used 87 vCPU-minutes."]}}